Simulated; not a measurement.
{"formula": "CsCaCrF6", "space_group": "Imma", "property": "orbital make-up of the electronic states", "method": {"name": "r²SCAN+U (U = 1 eV on Cr), with Löwdin's projections of the states", "program": "our DFT code", "known_error": "In our tests on eleven compounds of Cr to Ni, VASP's U, which acts on other orbitals than our DFT code's, gave the d states 1 to 9 points more of the valence edge, in one made the lowest empty state another band's, and moved the d states' centre up by up to 0.4 eV and the anion's p down by up to 0.6 in the five where those were compared, while another choice of orbitals often changes a share by 10 to 60% of itself."}, "notes": ["Our DFT code projects the states on free atoms' orbitals, made orthogonal by Löwdin's method, and our own script averages over energy, so counts and shares are approximate.", "A shell's centre is the mean energy of the middle 80% of its filled states, over all its element's atoms, and its marks are the means around their 10% and 90% points. Its count includes its share of the bonds, so a formally empty shell has one too.", "What a shell has below the lowest energy that is counted, as in the 2s bands of N, O and F, is left out, so its count can be short.", "Energies are from the valence-band top, and states are counted down to −12 eV, or −17 for Cs 5p. A shell may have gaps between its marks, so its centre is a mean and needn't be a level. Weight in a distant band can pull a mark far out, and the centre too.", "The U lowers the filled states of the shell that it acts on and raises the empty ones, so these figures depend on its size.", "The shares of the highest filled and the lowest empty state are means over any states that are degenerate with them. Those within 0.3 eV can differ, since a flatter band nearby can outweigh that state.", "The rest of the states lies in shells that aren't named, such as most elements' outer s, or in no orbital, as between the atoms. Most metals' empty p shells aren't projected on, so their neighbours' counts and shares take in part of that weight.", "The empty d shell of Ca is projected on for the shares, and not for the counts.", "The empty d shell of Cs isn't projected on, so the other atoms' shares take in part of that weight.", "The d shell of Ca is wide enough to take in part of the neighbours' states, so its weight in the filled states can be too high.", "These states are calculated without spin–orbit coupling, which would split Cs 5p.", "The remaining notes are on the crystal's structure and ground state.", "In our tests on five chlorides and bromides, the gap in r²SCAN with a U was up to 1.5 eV too narrow. We have tested no fluoride, whose gap may be several eV too narrow.", "r²SCAN+U can choose the wrong magnetic order, or give one to a crystal that really has none."], "structure": {"cell": {"a": 7.591, "b": 7.841, "c": 10.49}, "sites": [["Cs", "4e", 0, 0.25, 0.6066], ["Ca", "4a", 0, 0, 0], ["Cr", "4c", 0.25, 0.25, 0.25], ["F", "4e", 0, 0.25, 0.2712], ["F", "4e", 0, 0.25, 0.9018], ["F", "16j", 0.2329, 0.0789, 0.1223]], "relaxed_in": "r²SCAN+U (U = 1 eV on Cr)", "starting_structure": "a calculated one from the Alexandria database"}, "values": {"filled_shells": {"Cs 5p": {"electrons_per_atom": 6.0, "centre_eV": -6.36, "lower_mark_eV": -6.5, "upper_mark_eV": -5.8}, "Cr 3d": {"electrons_per_atom": 3.8, "centre_eV": -2.08, "lower_mark_eV": -5.2, "upper_mark_eV": 0.0}, "F 2p": {"electrons_per_atom": 5.7, "centre_eV": -3.28, "lower_mark_eV": -5.0, "upper_mark_eV": -2.1}}, "shares_within_0.3_eV_of_the_valence_band_top_percent": {"Cr 3d": 69, "F 2p": 27, "the rest": 4}, "shares_within_0.3_eV_of_the_conduction_band_bottom_percent": {"Cr 3d": 80, "F 2p": 10, "the rest": 10}, "shares_of_the_highest_filled_state_percent": {"Cr 3d": 66, "F 2p": 30, "the rest": 4}, "shares_of_the_lowest_empty_state_percent": {"Cr 3d": 82, "F 2p": 7, "Ca 3d": 1, "the rest": 10}}, "ground_state": {"method": "r²SCAN+U", "program": "our DFT code", "energy_above_hull_meV_per_atom": 14, "magnetic_order": "antiferromagnetic"}, "notes_on_the_results": {"notes": ["The highest energy at which Cs 5p holds most of the states is −6.18 eV, with no empty range between that and the next filled states."]}, "run_times": {"this_property": ["Our DFT code, r²SCAN+U single point with density of states, 2 runs (18 atoms, 5×5×5 k-mesh, 10×10×10 k-mesh for the density of states, spin-polarised): 2.4 to 3.0 min each on 16 vCPUs (Intel Xeon).", "Of these, the runs added for the analysis of the shells (methods run: r²SCAN+U) used 38 vCPU-minutes.", "Of these, the runs added for the analysis of the band edges (methods run: r²SCAN+U) used 48 vCPU-minutes.", "A calculation may also rest on runs that weren't added for it."]}}